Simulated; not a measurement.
{"formula": "Cs2CaPuI6", "space_group": "Fm-3m", "property": "relaxed structure and formation energy", "method": {"name": "r²SCAN+U (U = 1 eV on Pu)", "program": "dft", "known_error": "On 18 oxides and halides of Np and Pu in our tests, each left out of the fit of its elements' energies, it missed measured formation enthalpies by 0.04 eV per atom on average, but, partly against estimated enthalpies, it put some halides 0.05 to 0.27 too low."}, "notes": ["A learned potential took the relaxation's first steps, and DFT finished it. No distortion of lower symmetry was looked for, except any that an order of spins or orbitals brings, so the crystal may be unstable against one.", "The values with spin–orbit coupling rest on a further run, with no atom moved and the spins started along c. All the others leave it out.", "The hull is built from a list of measured and predicted phases of these elements, in the same method. Most of those were relaxed by a learned potential and then loosely by DFT, which in a few left the potential's cell as it was.", "The energies of the metals with a U, and of O₂, F₂ and Cl₂, each have a shift that is fitted to measured formation enthalpies.", "The density takes Pu's mass number as 244.", "The formation energy is relative to bcc Cs, fcc Ca, Pu's fitted energy and solid I₂.", "Our list of phases has no other structure of this formula, so none was compared.", "In our tests, r²SCAN+U put plutonium's dihalides, Pu₂Cl₅ and Pu₂Br₅ 40 to 110 meV per atom below mixtures of the metal and the trihalide. That is doubtful, since a study of the phase diagram of Pu and PuCl₃ found no lower chloride (Los Alamos report LADC-5728).", "The moments on plutonium are the spins alone, without the orbital moment, which opposes the spin and is usually as large or larger. The real moments on plutonium, and their order, may be quite different, or they may vanish. With five 5f electrons plutonium's real moment is about 1 μB at most, and with six it is zero, so a larger spin here doesn't mean a larger real moment.", "Plutonium has no stable isotope, so this crystal is radioactive.", "Its two gaps alone don't show whether spin–orbit coupling has inverted the bands.", "The formation energy isn't corrected for spin–orbit coupling.", "In our tests on NpO₂ and PuO₂, the gap in r²SCAN+U was 0.9 to 1.4 eV too narrow (against the measured gaps in McCleskey et al., J. Appl. Phys. 113, 013515, 2013).", "With spin–orbit coupling a gap in r²SCAN+U is usually too narrow, unless the bands are inverted, so it needn't be nearer the real one than the gap without.", "r²SCAN+U can choose the wrong magnetic order, or give one to a crystal that really has none."], "caution": "Some of these results are doubtful; see the notes after them.", "structure": {"cell": {"a": 12.545}, "sites": [["Cs", "8c", 0.25, 0.25, 0.25], ["Ca", "4a", 0, 0, 0], ["Pu", "4b", 0.5, 0.5, 0.5], ["I", "24e", 0.2461, 0, 0]], "relaxed_in": "r²SCAN+U (U = 1 eV on Pu)", "before_relaxation": {"source": "a calculated one from the Alexandria database", "space_group": "Fm-3m", "cell": {"a": 12.564}, "sites": [["Cs", "8c", 0.25, 0.25, 0.25], ["Ca", "4a", 0, 0, 0], ["Pu", "4b", 0.5, 0.5, 0.5], ["I", "24e", 0.2474, 0, 0]]}}, "values": {"formation_energy_eV_per_atom": -1.71, "energy_above_hull_meV_per_atom": 24, "band_gap_eV": 1.0, "gap_is_direct": true, "least_direct_gap_eV": 1.0, "density_g_per_cm3": 4.41, "volume_Å3_per_atom": 49.36, "magnetic_order": "ferromagnetic", "kind_of_order_is_decided_in_this_method": false, "net_moment_μB_per_formula_unit": 6.0, "band_gap_with_spin_orbit_eV": 0.47, "dimensions_of_bonding": 3, "is_polar": false, "nearest_neighbours_Å": {"Ca–I": 3.09, "Pu–I": 3.19, "Cs–I": 4.44}, "neighbours": {"Cs": "12 I at 4.44 Å [CsI₁₂ cuboctahedron]", "Ca": "6 I at 3.09 Å [CaI₆ octahedron]", "Pu": "6 I at 3.19 Å [PuI₆ octahedron]", "I": "1 Ca at 3.09 Å, 1 Pu at 3.19 Å and 4 Cs at 4.44 Å"}, "lowest_mixture_of_other_formulas": [{"formula": "Cs4CaI6", "space_group": "R-3c", "share_of_atoms": 0.367, "formation_energy_eV_per_atom": -1.831, "structure_is_from": "Alexandria"}, {"formula": "CsCaI3", "space_group": "Pnma", "share_of_atoms": 0.333, "formation_energy_eV_per_atom": -1.861, "structure_is_from": "the Materials Project"}, {"formula": "PuI2", "space_group": "P6_3mc", "share_of_atoms": 0.3, "formation_energy_eV_per_atom": -1.474, "structure_is_by_analogy": true}], "energy_above_that_mixture_meV_per_atom": 24}, "notes_on_the_results": {"notes": ["Through its 6 I, Ca shares corners with 6 Pu. Through its 6 I, Pu shares corners with 6 Ca. That count leaves out Cs.", "The magnetic order is undecided, since the lowest states are too close to rank with confidence. The spins lie 8.9 Å or more apart and hardly couple, so they would be paramagnetic at all but the lowest temperatures.", "The gap depends on the order: in r²SCAN+U and on the same k-points, another state, with opposed spins and no net moment, has a gap that is 0.13 eV wider.", "Occupations of the f shells' natural orbitals, out of 1 for each spin, with U = 1 eV on Pu: Pu, majority 1.00 × 3, 0.98 × 3, 0.00 and minority 0.02 × 3, 0.01 × 3, 0.00. These 5f orbitals are found without spin–orbit coupling, which would mix them, so the real states are combinations of them.", "The electrons with a U may settle in several states, and this is the lowest that a search found in this cell.", "The band gap is direct, at Γ. Both edges of the gap belong to the majority spin."]}, "run_times": {"relaxation_and_ground_state": ["The learned potential PET-OMat, first guess at the structure, which DFT may not use (10 atoms): 10 s on 4 vCPUs (Intel Xeon).", "r²SCAN+U single point, 7 runs (10 atoms, spin-polarised): from 35 s (16 k-points, light settings) to 95 s (3×3×3 k-mesh) on 4 vCPUs (Intel Xeon), summing to 7.1 min.", "r²SCAN+U single point, 2 runs (20 atoms, 32 k-points, spin-polarised, light settings): 32 to 33 s each on 16 vCPUs (Intel Xeon).", "r²SCAN+U search for the lowest filling of the orbitals, 2 runs (10 atoms, 2×2×2 k-mesh, spin-polarised, light settings): 27 s to 4.0 min each on 4 vCPUs (Intel Xeon).", "r²SCAN+U relaxation, 4 runs (spin-polarised): from 37 s (10 atoms, 128 k-points, 2 steps) to 2.3 min (20 atoms, 64 k-points, 2 steps) on 16 vCPUs (Intel Xeon), summing to 4.7 min.", "r²SCAN+U single point with band energies (10 atoms, 128 k-points, bands at 20 k-points, spin-polarised): 30 s on 16 vCPUs (Intel Xeon).", "r²SCAN+U single point with band energies, 2 runs (10 atoms, spin-polarised): 87 s (3×3×3 k-mesh, bands at 7 k-points) and 2.0 min (128 k-points, bands at 2 k-points) on 4 vCPUs (Intel Xeon).", "r²SCAN+U+SOC single point with band energies, 2 runs (10 atoms, 3×3×3 k-mesh): 2.0 min (bands at 7 k-points) and 6.9 min (with a search for the band edges over many further k-points) on 16 vCPUs (Intel Xeon).", "Together these used 5.1 vCPU-hours."]}}